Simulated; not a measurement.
{"material": "amorphous SiO₂/largely crystalline HfO₂ with an oxide layer of 75% V and 25% Ca", "family": "dipole layers between amorphous silica and largely crystalline hafnia", "design": {"dopant": "Ca", "codopant": "V", "share": 75}, "added_cations_1e14_per_cm2": {"Ca": 1.81, "V": 5.44}, "method": "Learned potentials made this structure. NEP89 quenched the two films, and PET-MAD relaxed them, and then, with every mass set to 25 u, melted the middle of the stack at 5000 K, held it at 3200 K for 4.5 ps, cooled it to 1400 K in 9 ps and then to 100 K, and relaxed it. r²SCAN at 500 eV (PAW, Γ point, dipole correction) then relaxed it for up to 12 steps, towards 0.12 eV/Å. Atoms tagged 0 stayed where the potentials put them, and those tagged 2 moved as one body. The undoped stacks' and crystalline oxides' values were calculated beforehand in the DFT code, with the same PAW files. A threshold shift is the vacuum step of a blank, which is the same stack with a layer of HfO₂, less this stack's.", "check_against_measurements": "This method missed its check: for six elements, differences between mean shifts were 0.32 V off, where 0.25 was allowed and predicting no change gives 0.44. That supports a large change's direction, and not its size. The other quantities are unchecked. No measured shift was compared for Ca. No measured shift was compared for V.", "limits": "There is no silicon channel, gate metal or fixed charge, and the layer was put at the interface by hand. The potentials have no explicit long-range electrostatics. PET-MAD's energies favour large dipoles more than r²SCAN's do, so it probably exaggerates differences between layers. The slab's free faces can set its gap. The melt's height is fixed by an assumed volume for each oxide, which the added thickness mostly repeats.", "note": "This is one small glass. Its step scatters from glass to glass by 0.6 to 1.2 V, depending on the layer, so only the mean of many is a prediction. A state's shares are as the DFT code divides it among the atoms, and another division would give other shares.", "zero_of_the_shifts": "The blank only adds HfO₂ to HfO₂, which should shift nothing, yet its vacuum step lies 0.26 ± 0.05 V from that of the stack with no layer, for an unknown cause. So the zero of these shifts is unsure by about that much, and those from the blank were mostly more negative than the measured ones.", "threshold_shift_of_all_cells_V": {"mean": -0.392, "standard_error": 0.072, "cells": 125, "mean_from_the_stack_with_no_layer": -0.116}, "r2SCAN": {"vacuum_step_hafnia_less_silica_eV": -0.734, "slab_gap_eV": 2.176, "highest_filled_state_shares": {"O": 0.95, "Si": 0.0, "Hf": 0.05, "V": 0.0, "Ca": 0.0}, "lowest_empty_state_shares": {"O": 0.27, "Si": 0.0, "Hf": 0.01, "V": 0.71, "Ca": 0.0}, "threshold_shift_V": -0.851, "largest_force_left_eV_per_angstrom": 0.098, "dopants": {"Ca": {"effective_coordination_number": 4.24, "oxygen_bond_angstrom": 2.344, "share_of_its_oxygens_on_Si": 0.22, "share_of_its_oxygens_on_Hf": 0.22}, "V": {"effective_coordination_number": 3.75, "oxygen_bond_angstrom": 1.717, "share_of_its_oxygens_on_Si": 0.05, "share_of_its_oxygens_on_Hf": 0.5}}, "Si_O_Si_bridges": 47, "oxygens_on_one_Si": 2, "O_O_bonds": 0}, "structure_from_the_learned_potentials": {"cell_angstrom": [10.5, 10.5, 30.0], "elements": "O O Si O O O O Si O O O Si O O O Si O Si Si O O O O O O O Si O Si Si O O O Si O O Si O Si O Si O O O O Si O O Si O Si O O O O Si O O Si O O Si Si O O Si Si O Si Si O O O Hf O Hf O Hf Hf Hf Hf Hf O O O O O Hf O O O O O O O Hf O Hf O Hf O Hf O O Hf O Hf O Hf O O O Hf O O O O Hf O O O O O Hf O Hf Hf O O O Hf O Hf O O O O Hf O Hf O O O O V O O Ca O O O O V O O O O O Ca O V V V O O O O O V", "tags": "0111011001111001111101001101100101010000011001100000110001111011000011011112221212222212111212112221222111221211112221221212112112111111222221211111111111111111111111111", "positions_angstrom": [[8.967, 6.445, 8.403], [10.379, 9.803, 12.746], [0.223, 2.82, 11.508], [5.107, 6.683, 10.001], [9.405, 0.626, 8.29], [8.63, 6.057, 12.712], [9.046, 4.884, 10.426], [9.169, 3.607, 6.535], [5.308, 5.463, 5.576], [7.11, 3.952, 12.034], [8.134, 8.644, 12.872], [7.728, 7.337, 12.131], [3.828, 7.794, 11.94], [7.286, 8.563, 8.167], [1.901, 3.538, 7.816], [1.016, 0.109, 11.951], [8.621, 10.206, 10.548], [1.98, 4.311, 9.226], [9.855, 10.165, 9.514], [3.04, 9.377, 9.936], [4.008, 9.13, 7.656], [3.548, 4.735, 9.395], [6.119, 5.39, 8.008], [0.86, 5.498, 9.077], [4.885, 10.334, 11.55], [5.389, 3.293, 13.961], [3.455, 10.267, 8.652], [9.348, 2.177, 10.878], [3.595, 9.327, 11.458], [6.698, 5.622, 6.457], [3.082, 10.198, 5.494], [0.693, 0.054, 10.336], [2.336, 0.606, 7.828], [8.894, 9.975, 13.364], [7.866, 4.524, 6.109], [1.053, 1.697, 12.301], [9.377, 0.523, 6.663], [7.292, 7.122, 6.101], [1.704, 3.716, 6.214], [3.676, 7.601, 5.361], [1.979, 0.696, 6.233], [2.413, 9.948, 12.364], [6.206, 7.002, 12.439], [3.804, 6.419, 7.54], [4.608, 0.813, 9.174], [5.456, 3.692, 12.446], [6.798, 1.459, 10.46], [8.884, 2.026, 6.21], [8.414, 7.812, 9.078], [9.402, 3.874, 8.12], [4.685, 5.792, 8.732], [0.396, 0.261, 6.085], [1.299, 3.452, 10.462], [1.152, 6.957, 15.504], [2.661, 4.949, 5.651], [9.754, 5.168, 9.025], [0.123, 4.007, 5.852], [9.365, 3.523, 15.395], [8.156, 1.1, 11.202], [4.608, 5.071, 12.069], [7.897, 7.462, 10.544], [7.172, 8.71, 6.533], [8.575, 4.603, 11.92], [4.791, 2.557, 11.422], [8.358, 9.813, 6.164], [4.127, 9.036, 6.04], [3.829, 6.07, 5.958], [2.122, 2.226, 5.657], [4.887, 6.596, 11.616], [5.22, 1.183, 10.661], [5.762, 9.239, 5.867], [9.832, 8.636, 9.036], [0.198, 4.501, 20.954], [7.257, 3.239, 19.336], [0.331, 1.755, 20.904], [3.788, 9.473, 23.105], [0.286, 5.592, 24.585], [2.035, 1.636, 24.208], [4.025, 8.674, 18.903], [7.283, 4.229, 23.115], [5.461, 6.015, 20.466], [2.036, 6.889, 24.213], [9.026, 5.639, 22.633], [7.288, 8.037, 24.639], [9.024, 0.388, 22.622], [0.286, 8.034, 24.635], [3.874, 9.768, 20.936], [0.286, 4.226, 23.11], [5.531, 4.594, 19.052], [8.924, 5.836, 16.329], [9.038, 9.844, 19.074], [5.539, 8.358, 22.824], [3.564, 7.038, 20.226], [2.035, 5.638, 22.629], [7.267, 7.028, 20.787], [0.127, 8.516, 19.223], [7.283, 2.784, 24.637], [7.285, 9.475, 23.105], [9.032, 3.112, 22.821], [9.017, 5.953, 20.506], [9.035, 8.359, 22.821], [0.285, 9.474, 23.106], [7.28, 0.342, 24.579], [7.444, 8.905, 17.199], [7.315, 8.525, 19.286], [0.238, 9.728, 20.968], [9.031, 1.638, 24.207], [5.534, 3.112, 22.823], [2.022, 0.462, 20.572], [5.537, 5.641, 22.631], [3.672, 1.781, 20.507], [1.414, 1.402, 16.163], [0.261, 3.124, 19.421], [1.513, 1.418, 18.757], [3.787, 0.339, 24.578], [2.037, 3.109, 22.818], [0.286, 2.782, 24.63], [9.013, 0.674, 20.568], [5.533, 0.389, 22.619], [3.786, 8.033, 24.635], [7.364, 4.51, 20.922], [2.036, 8.359, 22.821], [5.634, 7.374, 18.921], [5.537, 6.888, 24.218], [7.274, 9.758, 20.97], [3.954, 3.312, 19.229], [5.534, 1.635, 24.208], [8.978, 7.315, 18.972], [2.069, 4.181, 19.185], [0.278, 0.341, 24.578], [5.519, 0.671, 20.494], [8.041, 0.756, 12.783], [1.968, 5.818, 20.466], [9.0, 2.135, 19.111], [9.998, 1.256, 14.311], [7.231, 1.786, 20.813], [7.282, 5.592, 24.595], [9.034, 6.889, 24.217], [3.782, 2.781, 24.637], [3.786, 4.225, 23.112], [2.033, 0.386, 22.625], [5.623, 2.086, 18.879], [3.786, 5.591, 24.587], [3.819, 4.57, 20.977], [2.064, 6.838, 16.887], [0.371, 3.534, 17.285], [5.638, 9.886, 18.976], [10.352, 5.428, 14.426], [1.268, 6.801, 18.449], [8.766, 9.646, 14.947], [9.16, 1.052, 16.762], [9.128, 4.6, 18.864], [1.794, 0.173, 17.434], [2.74, 5.228, 16.8], [1.702, 3.753, 14.956], [3.429, 7.8, 17.097], [2.061, 9.408, 19.248], [0.704, 9.373, 17.238], [5.573, 2.591, 15.97], [9.984, 3.917, 12.537], [10.203, 1.926, 15.728], [7.913, 10.239, 16.325], [8.937, 4.364, 16.972], [3.402, 10.326, 17.338], [7.376, 3.668, 17.172], [0.32, 7.041, 20.738], [6.591, 0.581, 15.882], [3.522, 2.868, 17.135], [2.056, 3.633, 16.542]]}, "structure_after_r2SCAN": {"cell_angstrom": [10.5, 10.5, 30.0], "elements": "O O Si O O O O Si O O O Si O O O Si O Si Si O O O O O O O Si O Si Si O O O Si O O Si O Si O Si O O O O Si O O Si O Si O O O O Si O O Si O O Si Si O O Si Si O Si Si O O O Hf O Hf O Hf Hf Hf Hf Hf O O O O O Hf O O O O O O O Hf O Hf O Hf O Hf O O Hf O Hf O Hf O O O Hf O O O O Hf O O O O O Hf O Hf Hf O O O Hf O Hf O O O O Hf O Hf O O O O V O O Ca O O O O V O O O O O Ca O V V V O O O O O V", "tags": "0111011001111001111101001101100101010000011001100000110001111011000011011112221212222212111212112221222111221211112221221212112112111111222221211111111111111111111111111", "positions_angstrom": [[8.967, 6.445, 8.403], [10.314, 10.062, 12.987], [0.221, 2.87, 11.533], [5.105, 6.735, 9.968], [9.405, 0.626, 8.29], [8.601, 6.118, 12.715], [9.011, 4.919, 10.421], [9.169, 3.607, 6.535], [5.308, 5.463, 5.576], [7.131, 3.985, 12.079], [8.261, 8.604, 13.06], [7.737, 7.416, 12.159], [3.785, 7.827, 11.913], [7.286, 8.563, 8.167], [1.901, 3.538, 7.816], [0.96, 0.186, 12.044], [8.584, 10.222, 10.566], [1.979, 4.311, 9.226], [9.828, 10.179, 9.542], [2.993, 9.419, 9.942], [4.008, 9.13, 7.656], [3.549, 4.743, 9.397], [6.119, 5.39, 8.008], [0.86, 5.498, 9.077], [4.813, 10.39, 11.568], [5.321, 3.525, 14.022], [3.455, 10.267, 8.652], [9.355, 2.177, 10.91], [3.534, 9.37, 11.471], [6.698, 5.622, 6.457], [3.082, 10.198, 5.494], [0.625, 0.047, 10.439], [2.336, 0.606, 7.828], [8.768, 10.087, 13.46], [7.866, 4.524, 6.109], [1.082, 1.774, 12.338], [9.377, 0.523, 6.663], [7.292, 7.122, 6.101], [1.704, 3.716, 6.214], [3.676, 7.601, 5.361], [1.979, 0.696, 6.233], [2.33, 9.928, 12.392], [6.187, 7.182, 12.409], [3.804, 6.419, 7.54], [4.608, 0.813, 9.174], [5.474, 3.774, 12.482], [6.778, 1.48, 10.42], [8.884, 2.026, 6.21], [8.414, 7.812, 9.078], [9.402, 3.874, 8.12], [4.685, 5.792, 8.732], [0.396, 0.261, 6.085], [1.296, 3.437, 10.439], [0.853, 7.933, 15.754], [2.661, 4.949, 5.651], [9.754, 5.168, 9.025], [0.123, 4.007, 5.852], [9.151, 4.365, 15.55], [8.127, 1.136, 11.187], [4.665, 5.152, 12.026], [7.936, 7.557, 10.58], [7.172, 8.71, 6.533], [8.597, 4.649, 11.945], [4.828, 2.594, 11.48], [8.358, 9.813, 6.164], [4.127, 9.036, 6.04], [3.829, 6.07, 5.958], [2.122, 2.226, 5.657], [4.893, 6.678, 11.585], [5.2, 1.224, 10.672], [5.762, 9.239, 5.867], [9.822, 8.654, 9.049], [-0.11, 5.62, 21.156], [6.981, 4.326, 19.54], [0.053, 2.882, 21.125], [3.504, 10.615, 23.333], [0.002, 6.734, 24.813], [1.751, 2.778, 24.436], [3.743, 9.768, 19.136], [6.999, 5.371, 23.343], [5.184, 7.109, 20.693], [1.752, 8.031, 24.441], [8.742, 6.781, 22.862], [7.004, 9.179, 24.868], [8.739, 1.53, 22.85], [0.001, 9.176, 24.864], [3.598, 10.888, 21.152], [0.001, 5.368, 23.338], [5.272, 5.688, 19.268], [8.623, 6.707, 16.412], [8.764, 10.913, 19.331], [5.254, 9.5, 23.052], [3.274, 8.148, 20.46], [1.75, 6.78, 22.858], [6.985, 8.145, 21.026], [-0.151, 9.602, 19.475], [6.999, 3.926, 24.866], [7.001, 10.617, 23.333], [8.748, 4.254, 23.05], [8.724, 7.046, 20.728], [8.75, 9.501, 23.049], [0.0, 10.616, 23.335], [6.996, 1.484, 24.808], [7.194, 9.898, 17.427], [7.036, 9.616, 19.532], [-0.031, 10.854, 21.198], [8.747, 2.78, 24.436], [5.25, 4.254, 23.052], [1.738, 1.585, 20.796], [5.253, 6.783, 22.86], [3.384, 2.896, 20.707], [1.033, 2.422, 16.361], [-0.031, 4.232, 19.637], [1.202, 2.497, 18.96], [3.503, 1.481, 24.806], [1.753, 4.251, 23.047], [0.002, 3.924, 24.859], [8.737, 1.779, 20.784], [5.248, 1.531, 22.848], [3.502, 9.175, 24.864], [7.089, 5.621, 21.135], [1.752, 9.501, 23.049], [5.346, 8.47, 19.162], [5.253, 8.03, 24.446], [6.98, 10.888, 21.196], [3.685, 4.42, 19.432], [5.249, 2.777, 24.436], [8.703, 8.392, 19.206], [1.79, 5.257, 19.431], [-0.007, 1.483, 24.806], [5.237, 1.774, 20.71], [7.918, 0.786, 12.755], [1.687, 6.922, 20.695], [8.735, 3.202, 19.289], [9.764, 2.045, 14.353], [6.952, 2.908, 21.012], [6.998, 6.734, 24.824], [8.75, 8.031, 24.445], [3.498, 3.923, 24.866], [3.502, 5.367, 23.34], [1.748, 1.528, 22.853], [5.335, 3.17, 19.075], [3.501, 6.733, 24.815], [3.55, 5.687, 21.193], [1.777, 7.912, 17.14], [0.097, 4.7, 17.517], [5.361, 10.982, 19.187], [10.133, 6.351, 14.645], [0.982, 7.865, 18.702], [8.553, 10.116, 15.046], [8.742, 1.847, 16.792], [8.781, 5.67, 19.03], [1.5, 1.238, 17.664], [2.499, 6.317, 17.106], [1.491, 4.882, 15.199], [3.128, 8.907, 17.326], [1.782, 10.525, 19.471], [0.456, 10.403, 17.467], [5.26, 3.228, 16.171], [10.006, 3.992, 12.509], [9.847, 2.721, 15.771], [7.639, 10.993, 16.28], [8.67, 5.277, 17.153], [3.121, 11.445, 17.551], [7.12, 4.565, 17.325], [0.04, 8.153, 20.985], [6.296, 1.249, 15.757], [3.223, 3.913, 17.353], [1.774, 4.74, 16.794]]}, "run_times": ["melt and quench of 2 cells with the learned potential PET-MAD, 64 runs (169 atoms): 3,159 to 12,857 s each on 4 vCPUs (AMD EPYC, Intel Xeon).", "r²SCAN relaxation, 128 runs (169 atoms): 112 to 1,063 s each on 16 vCPUs (AMD EPYC, Intel Xeon).", "HSE06 single point, 4 runs (169 atoms): 953 to 1,256 s each on 16 vCPUs (AMD EPYC, Intel Xeon)."]}